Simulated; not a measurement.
{"material": "amorphous Si₀.₇Ga₀.₃O₁.₁₃N₀.₄₈ on GaN", "family": "amorphous insulators on GaN and silicon carbide", "design": {"channel": "GaN", "host": "Si", "guest": "Ga", "share": 0.3, "nitrogen": 0.3}, "what": "one periodic stack of amorphous Si₀.₇Ga₀.₃O₁.₁₃N₀.₄₈ and GaN(0001), with two interfaces", "formula": "Ga135H18N147O61Si35", "method": "Quenched from the melt with the learned potential PET-MAD, and partly relaxed in r²SCAN with the channel's inner planes held. The barriers use this stack's line-up, HSE06 edges for the channel, and dielectric-dependent PBE0 edges for the vibrating glass. The channel is two mirrored halves, whose backs are capped with hydrogen and face each other across a gap.", "check_against_measurements": {"summary": "Barriers for holes were compared with 18 photoemission values from three groups, mostly of simple oxides on GaN. A change of insulator within one group's values was 0.63 eV off, against 1.03 eV for predicting no change, but among the metal oxides alone it was hardly better than predicting no change. Barriers for electrons failed the same check (1.6 eV off, no better than no change), and oxynitrides, the interface's own dipole and the other properties are unchecked.", "properties": {"barrier for holes": {"bar": "missed, with an error in a change of 0.63 eV, where 0.5 was allowed and predicting no change gives 1.03", "least_change_taken_as_resolved": "0.65 eV"}}, "failed": {"barrier for electrons": "an error in a change of 1.63 eV, against a bar of 0.50 and 1.60 for predicting no change"}}, "known_limit": "Against 12 measured cases on GaN and SiC, ten of this method's conduction edges were within about 0.8 eV, as often high as low. MgO's was about 3 eV too low, and that of an oxide of Al and Ti 1.5 eV too high. So a change in the barrier for electrons between insulators was no better than predicting none.", "caveats": ["By our own rule, a cell is partly crystallised if its cations' strongest Bragg peak is over half a perfect crystal's. Glassy ones have 0.15 to 0.4 of it, and some lie between.", "The hybrid's gaps of these glasses can miss those of real films by about 2 eV either way. Silica's is 9.9 eV against a measured 8.9 (Afanas'ev and Stesmans, 2000), and MgO's barriers on GaN are 2.3 eV for holes and 0.1 for electrons, against a measured 1.2 and 2.8 (Supardan and colleagues, 2019)."], "against_photoemission": "This very pair wasn't compared. In the check's SiO₂ on GaN, the barrier for holes is within 0.1 eV of the median of 2 series of measurements (whose values span 1.2 eV). Nitrogen moves the valence edge, and this design may miss by another amount.", "quench_ps": 13.8, "partly_crystallised": false, "strongest_bragg_peak_of_the_cations": 0.225, "barriers_ev": {"electrons": 2.008, "holes": 0.831}, "r2scan_gap_at_one_k_point_ev": 1.139, "largest_force_left_ev_angstrom": 0.051, "structure_from_learned_potential": {"lattice_angstrom": [[9.567, 5.524, 0.0], [-9.567, 5.524, 0.0], [0.0, 0.0, 47.691]], "sites_fractional": [["Ga", 0.9968, 0.5028, 0.5863], ["Ga", 0.1743, 0.8267, 0.5921], ["Ga", 0.995, 0.9931, 0.5821], ["Ga", 0.1608, 0.3298, 0.5846], ["Ga", 0.3263, 0.6592, 0.5864], ["Ga", 0.3307, 0.1636, 0.5817], ["Ga", 0.4946, 0.5017, 0.5881], ["Ga", 0.6598, 0.8408, 0.5912], ["Ga", 0.5064, 0.0034, 0.5952], ["Ga", 0.6638, 0.3337, 0.5847], ["Ga", 0.8286, 0.6724, 0.5905], ["Ga", 0.8324, 0.1727, 0.5899], ["N", 0.165, 0.6654, 0.5733], ["N", 0.3347, 0.9975, 0.5768], ["N", 0.1619, 0.1596, 0.573], ["N", 0.3299, 0.4972, 0.5726], ["N", 0.4908, 0.8317, 0.576], ["N", 0.4942, 0.3343, 0.5743], ["N", 0.6611, 0.6717, 0.5762], ["N", 0.8316, 0.0016, 0.5762], ["N", 0.6611, 0.1623, 0.575], ["N", 0.829, 0.5071, 0.5742], ["N", 0.0056, 0.8304, 0.5766], ["N", 0.9968, 0.3339, 0.5735], ["Ga", 0.1667, 0.6665, 0.5333], ["Ga", 0.3341, 0.9965, 0.5346], ["Ga", 0.1662, 0.1666, 0.5318], ["Ga", 0.3337, 0.5007, 0.5328], ["Ga", 0.4987, 0.8336, 0.5349], ["Ga", 0.5005, 0.3351, 0.5328], ["Ga", 0.6661, 0.668, 0.5348], ["Ga", 0.831, 0.0003, 0.5339], ["Ga", 0.6648, 0.164, 0.5343], ["Ga", 0.8336, 0.502, 0.5336], ["Ga", 0.0014, 0.8304, 0.5342], ["Ga", 0.9987, 0.3334, 0.5333], ["N", 0.0, 0.5, 0.5204], ["N", 0.1667, 0.8333, 0.5204], ["N", 0.0, 0.0, 0.5204], ["N", 0.1667, 0.3333, 0.5204], ["N", 0.3333, 0.6667, 0.5204], ["N", 0.3333, 0.1667, 0.5204], ["N", 0.5, 0.5, 0.5204], ["N", 0.6667, 0.8333, 0.5204], ["N", 0.5, 0.0, 0.5204], ["N", 0.6667, 0.3333, 0.5204], ["N", 0.8333, 0.6667, 0.5204], ["N", 0.8333, 0.1667, 0.5204], ["Ga", 0.0, 0.5, 0.4794], ["Ga", 0.1667, 0.8333, 0.4794], ["Ga", 0.0, 0.0, 0.4794], ["Ga", 0.1667, 0.3333, 0.4794], ["Ga", 0.3333, 0.6667, 0.4794], ["Ga", 0.3333, 0.1667, 0.4794], ["Ga", 0.5, 0.5, 0.4794], ["Ga", 0.6667, 0.8333, 0.4794], ["Ga", 0.5, 0.0, 0.4794], ["Ga", 0.6667, 0.3333, 0.4794], ["Ga", 0.8333, 0.6667, 0.4794], ["Ga", 0.8333, 0.1667, 0.4794], ["N", 0.1667, 0.6667, 0.466], ["N", 0.3333, 1.0, 0.466], ["N", 0.1667, 0.1667, 0.466], ["N", 0.3333, 0.5, 0.466], ["N", 0.5, 0.8333, 0.466], ["N", 0.5, 0.3333, 0.466], ["N", 0.6667, 0.6667, 0.466], ["N", 0.8333, 1.0, 0.466], ["N", 0.6667, 0.1667, 0.466], ["N", 0.8333, 0.5, 0.466], ["N", 0.0, 0.8333, 0.466], ["N", 1.0, 0.3333, 0.466], ["Ga", 0.1667, 0.6667, 0.4249], ["Ga", 0.3333, 1.0, 0.4249], ["Ga", 0.1667, 0.1667, 0.4249], ["Ga", 0.3333, 0.5, 0.4249], ["Ga", 0.5, 0.8333, 0.4249], ["Ga", 0.5, 0.3333, 0.4249], ["Ga", 0.6667, 0.6667, 0.4249], ["Ga", 0.8333, 1.0, 0.4249], ["Ga", 0.6667, 0.1667, 0.4249], ["Ga", 0.8333, 0.5, 0.4249], ["Ga", 0.0, 0.8333, 0.4249], ["Ga", 1.0, 0.3333, 0.4249], ["N", 0.0, 0.5, 0.4115], ["N", 0.1667, 0.8333, 0.4115], ["N", 0.0, 0.0, 0.4115], ["N", 0.1667, 0.3333, 0.4115], ["N", 0.3333, 0.6667, 0.4115], ["N", 0.3333, 0.1667, 0.4115], ["N", 0.5, 0.5, 0.4115], ["N", 0.6667, 0.8333, 0.4115], ["N", 0.5, 0.0, 0.4115], ["N", 0.6667, 0.3333, 0.4115], ["N", 0.8333, 0.6667, 0.4115], ["N", 0.8333, 0.1667, 0.4115], ["Ga", 0.0, 0.5, 0.3705], ["Ga", 0.1667, 0.8333, 0.3705], ["Ga", 0.0, 0.0, 0.3705], ["Ga", 0.1667, 0.3333, 0.3705], ["Ga", 0.3333, 0.6667, 0.3705], ["Ga", 0.3333, 0.1667, 0.3705], ["Ga", 0.5, 0.5, 0.3705], ["Ga", 0.6667, 0.8333, 0.3705], ["Ga", 0.5, 0.0, 0.3705], ["Ga", 0.6667, 0.3333, 0.3705], ["Ga", 0.8333, 0.6667, 0.3705], ["Ga", 0.8333, 0.1667, 0.3705], ["N", 0.1667, 0.6667, 0.3571], ["N", 0.3333, 1.0, 0.3571], ["N", 0.1667, 0.1667, 0.3571], ["N", 0.3333, 0.5, 0.3571], ["N", 0.5, 0.8333, 0.3571], ["N", 0.5, 0.3333, 0.3571], ["N", 0.6667, 0.6667, 0.3571], ["N", 0.8333, 1.0, 0.3571], ["N", 0.6667, 0.1667, 0.3571], ["N", 0.8333, 0.5, 0.3571], ["N", 0.0, 0.8333, 0.3571], ["N", 1.0, 0.3333, 0.3571], ["H", 0.3333, 1.0, 0.3357], ["H", 0.1667, 0.1667, 0.3357], ["H", 0.3333, 0.5, 0.3357], ["H", 0.5, 0.8333, 0.3357], ["H", 0.6667, 0.6667, 0.3357], ["H", 0.6667, 0.1667, 0.3357], ["H", 0.8333, 0.5, 0.3357], ["H", 0.0, 0.8333, 0.3357], ["H", 1.0, 0.3333, 0.3357], ["Ga", 0.0048, 0.4986, 0.9991], ["Ga", 0.1668, 0.8334, 0.0005], ["Ga", 0.997, 0.9973, 0.998], ["Ga", 0.1749, 0.3389, 0.9991], ["Ga", 0.331, 0.6644, 0.9985], ["Ga", 0.3361, 0.1703, 0.0072], ["Ga", 0.5093, 0.5071, 0.9994], ["Ga", 0.6674, 0.837, 0.001], ["Ga", 0.5025, 0.9965, 0.0004], ["Ga", 0.6714, 0.3307, 0.9981], ["Ga", 0.8384, 0.6654, 0.9998], ["Ga", 0.8379, 0.1682, 0.9993], ["N", 0.17, 0.6686, 0.0142], ["N", 0.3376, 0.0026, 0.0129], ["N", 0.1659, 0.1653, 0.0127], ["N", 0.34, 0.502, 0.0131], ["N", 0.4967, 0.8302, 0.0141], ["N", 0.5057, 0.336, 0.0127], ["N", 0.674, 0.6719, 0.0134], ["N", 0.8366, 0.0029, 0.0138], ["N", 0.6671, 0.1625, 0.0131], ["N", 0.8339, 0.4955, 0.0132], ["N", 0.0016, 0.8371, 0.0138], ["N", 0.0065, 0.3339, 0.0133], ["Ga", 0.1672, 0.6662, 0.0544], ["Ga", 0.3337, 0.9982, 0.0551], ["Ga", 0.1637, 0.1662, 0.0547], ["Ga", 0.3343, 0.5008, 0.054], ["Ga", 0.4991, 0.832, 0.0545], ["Ga", 0.5034, 0.3361, 0.0548], ["Ga", 0.6684, 0.6679, 0.0542], ["Ga", 0.8339, 0.0007, 0.0543], ["Ga", 0.6672, 0.1662, 0.0541], ["Ga", 0.834, 0.4996, 0.0539], ["Ga", 0.9997, 0.834, 0.0542], ["Ga", 0.0007, 0.3338, 0.054], ["N", 0.0, 0.5, 0.0679], ["N", 0.1667, 0.8333, 0.0679], ["N", 0.0, 0.0, 0.0679], ["N", 0.1667, 0.3333, 0.0679], ["N", 0.3333, 0.6667, 0.0679], ["N", 0.3333, 0.1667, 0.0679], ["N", 0.5, 0.5, 0.0679], ["N", 0.6667, 0.8333, 0.0679], ["N", 0.5, 0.0, 0.0679], ["N", 0.6667, 0.3333, 0.0679], ["N", 0.8333, 0.6667, 0.0679], ["N", 0.8333, 0.1667, 0.0679], ["Ga", 0.0, 0.5, 0.1089], ["Ga", 0.1667, 0.8333, 0.1089], ["Ga", 0.0, 0.0, 0.1089], ["Ga", 0.1667, 0.3333, 0.1089], ["Ga", 0.3333, 0.6667, 0.1089], ["Ga", 0.3333, 0.1667, 0.1089], ["Ga", 0.5, 0.5, 0.1089], ["Ga", 0.6667, 0.8333, 0.1089], ["Ga", 0.5, 0.0, 0.1089], ["Ga", 0.6667, 0.3333, 0.1089], ["Ga", 0.8333, 0.6667, 0.1089], ["Ga", 0.8333, 0.1667, 0.1089], ["N", 0.1667, 0.6667, 0.1223], ["N", 0.3333, 1.0, 0.1223], ["N", 0.1667, 0.1667, 0.1223], ["N", 0.3333, 0.5, 0.1223], ["N", 0.5, 0.8333, 0.1223], ["N", 0.5, 0.3333, 0.1223], ["N", 0.6667, 0.6667, 0.1223], ["N", 0.8333, 1.0, 0.1223], ["N", 0.6667, 0.1667, 0.1223], ["N", 0.8333, 0.5, 0.1223], ["N", 0.0, 0.8333, 0.1223], ["N", 1.0, 0.3333, 0.1223], ["Ga", 0.1667, 0.6667, 0.1634], ["Ga", 0.3333, 1.0, 0.1634], ["Ga", 0.1667, 0.1667, 0.1634], ["Ga", 0.3333, 0.5, 0.1634], ["Ga", 0.5, 0.8333, 0.1634], ["Ga", 0.5, 0.3333, 0.1634], ["Ga", 0.6667, 0.6667, 0.1634], ["Ga", 0.8333, 1.0, 0.1634], ["Ga", 0.6667, 0.1667, 0.1634], ["Ga", 0.8333, 0.5, 0.1634], ["Ga", 0.0, 0.8333, 0.1634], ["Ga", 1.0, 0.3333, 0.1634], ["N", 0.0, 0.5, 0.1768], ["N", 0.1667, 0.8333, 0.1768], ["N", 0.0, 0.0, 0.1768], ["N", 0.1667, 0.3333, 0.1768], ["N", 0.3333, 0.6667, 0.1768], ["N", 0.3333, 0.1667, 0.1768], ["N", 0.5, 0.5, 0.1768], ["N", 0.6667, 0.8333, 0.1768], ["N", 0.5, 0.0, 0.1768], ["N", 0.6667, 0.3333, 0.1768], ["N", 0.8333, 0.6667, 0.1768], ["N", 0.8333, 0.1667, 0.1768], ["Ga", 0.0, 0.5, 0.2178], ["Ga", 0.1667, 0.8333, 0.2178], ["Ga", 0.0, 0.0, 0.2178], ["Ga", 0.1667, 0.3333, 0.2178], ["Ga", 0.3333, 0.6667, 0.2178], ["Ga", 0.3333, 0.1667, 0.2178], ["Ga", 0.5, 0.5, 0.2178], ["Ga", 0.6667, 0.8333, 0.2178], ["Ga", 0.5, 0.0, 0.2178], ["Ga", 0.6667, 0.3333, 0.2178], ["Ga", 0.8333, 0.6667, 0.2178], ["Ga", 0.8333, 0.1667, 0.2178], ["N", 0.1667, 0.6667, 0.2313], ["N", 0.3333, 1.0, 0.2313], ["N", 0.1667, 0.1667, 0.2313], ["N", 0.3333, 0.5, 0.2313], ["N", 0.5, 0.8333, 0.2313], ["N", 0.5, 0.3333, 0.2313], ["N", 0.6667, 0.6667, 0.2313], ["N", 0.8333, 1.0, 0.2313], ["N", 0.6667, 0.1667, 0.2313], ["N", 0.8333, 0.5, 0.2313], ["N", 0.0, 0.8333, 0.2313], ["N", 1.0, 0.3333, 0.2313], ["H", 0.3333, 1.0, 0.2526], ["H", 0.1667, 0.1667, 0.2526], ["H", 0.3333, 0.5, 0.2526], ["H", 0.5, 0.8333, 0.2526], ["H", 0.6667, 0.6667, 0.2526], ["H", 0.6667, 0.1667, 0.2526], ["H", 0.8333, 0.5, 0.2526], ["H", 0.0, 0.8333, 0.2526], ["H", 1.0, 0.3333, 0.2526], ["N", 0.3593, 0.662, 0.9587], ["O", 0.7708, 0.5633, 0.8644], ["Ga", 0.3885, 0.289, 0.788], ["Ga", 0.5593, 0.239, 0.6501], ["O", 0.3018, 0.179, 0.8723], ["Si", 0.7414, 0.2739, 0.7486], ["Si", 0.2785, 0.7286, 0.7482], ["O", 0.4959, 0.6344, 0.7693], ["O", 0.836, 0.2557, 0.8338], ["Si", 0.6248, 0.9176, 0.6573], ["Si", 0.1421, 0.425, 0.6864], ["Si", 0.7403, 0.0215, 0.7739], ["O", 0.3212, 0.2619, 0.8221], ["Ga", 0.3423, 0.9088, 0.6558], ["N", 0.0559, 0.7216, 0.7865], ["Si", 0.2342, 0.3095, 0.7366], ["Ga", 0.1944, 0.9406, 0.7906], ["O", 0.2765, 0.5809, 0.6255], ["O", 0.8529, 0.2041, 0.9613], ["O", 0.3249, 0.892, 0.7555], ["O", 0.7205, 0.159, 0.7719], ["O", 0.2663, 0.4208, 0.6689], ["O", 0.1079, 0.9383, 0.8881], ["N", 0.9985, 0.5248, 0.6252], ["N", 0.3777, 0.3094, 0.7203], ["O", 0.8662, 0.369, 0.9206], ["Si", 0.8005, 0.9019, 0.9418], ["Si", 0.5499, 0.3903, 0.7332], ["O", 0.5844, 0.2443, 0.7359], ["N", 0.2578, 0.6411, 0.7793], ["Si", 0.4967, 0.6996, 0.8918], ["Si", 0.2966, 0.5109, 0.9385], ["O", 0.8122, 0.2452, 0.7216], ["O", 0.8664, 0.0395, 0.7535], ["O", 0.4629, 0.066, 0.6318], ["O", 0.6503, 0.7833, 0.659], ["N", 0.1303, 0.1933, 0.9096], ["Ga", 0.9285, 0.9962, 0.8182], ["Si", 0.343, 0.5514, 0.7841], ["O", 0.0323, 0.6439, 0.917], ["N", 0.2341, 0.3835, 0.8631], ["O", 0.7073, 0.5525, 0.6599], ["O", 0.7177, 0.0548, 0.8708], ["O", 0.8348, 0.2098, 0.6263], ["O", 0.7549, 0.6259, 0.7914], ["N", 0.9733, 0.0193, 0.9575], ["Si", 0.6017, 0.579, 0.932], ["O", 0.6418, 0.7434, 0.8754], ["O", 0.5973, 0.9032, 0.7596], ["N", 0.0228, 0.9635, 0.7872], ["N", 0.156, 0.8399, 0.9611], ["O", 0.1621, 0.0936, 0.6865], ["Si", 0.7585, 0.2485, 0.942], ["O", 0.7653, 0.9796, 0.8043], ["N", 0.95, 0.8552, 0.7328], ["O", 0.7413, 0.7404, 0.9294], ["O", 0.4616, 0.9466, 0.9598], ["Ga", 0.7164, 0.3116, 0.8408], ["Si", 0.2774, 0.5389, 0.8465], ["O", 0.556, 0.5149, 0.9627], ["N", 0.9283, 0.8386, 0.838], ["O", 0.4632, 0.5011, 0.626], ["O", 0.1228, 0.1455, 0.7421], ["O", 0.6588, 0.7525, 0.7253], ["O", 0.8258, 0.7602, 0.624], ["N", 0.5448, 0.4104, 0.7679], ["Si", 0.0229, 0.4938, 0.9273], ["O", 0.9266, 0.5755, 0.6917], ["N", 0.5247, 0.847, 0.9109], ["O", 0.312, 0.0959, 0.9241], ["O", 0.6743, 0.3554, 0.6224], ["Si", 0.3284, 0.1828, 0.6928], ["Si", 0.542, 0.753, 0.7453], ["Si", 0.87, 0.1721, 0.8576], ["Si", 0.811, 0.2236, 0.6878], ["O", 0.3839, 0.6648, 0.8669], ["N", 0.2016, 0.3394, 0.9591], ["Si", 0.1567, 0.6203, 0.6397], ["Si", 0.1242, 0.3308, 0.8916], ["Si", 0.3062, 0.4479, 0.6362], ["N", 0.691, 0.5263, 0.7156], ["O", 0.3289, 0.1113, 0.7728], ["N", 0.8622, 0.7916, 0.6837], ["N", 0.0357, 0.5399, 0.9616], ["Ga", 0.9239, 0.761, 0.8015], ["O", 0.373, 0.0698, 0.704], ["O", 0.6579, 0.1196, 0.9212], ["O", 0.88, 0.6715, 0.9626], ["N", 0.4491, 0.568, 0.917], ["N", 0.8136, 0.4361, 0.7633], ["N", 0.1566, 0.4661, 0.915], ["O", 0.978, 0.308, 0.6795], ["Si", 0.4998, 0.8216, 0.9475], ["O", 0.6513, 0.3615, 0.8118], ["O", 0.4998, 0.4336, 0.8623], ["Ga", 0.0475, 0.9099, 0.6957], ["Si", 0.9884, 0.998, 0.7536], ["O", 0.1902, 0.3083, 0.621], ["Ga", 0.9871, 0.5917, 0.7579], ["O", 0.2773, 0.386, 0.7686], ["Ga", 0.313, 0.958, 0.9432], ["O", 0.3561, 0.5305, 0.8172], ["O", 0.1582, 0.825, 0.6856], ["Si", 0.7912, 0.7357, 0.7163], ["N", 0.2369, 0.8894, 0.826], ["Ga", 0.1835, 0.701, 0.8114], ["Si", 0.0856, 0.1823, 0.9441], ["O", 0.9705, 0.118, 0.8457], ["Si", 0.6313, 0.4399, 0.8797], ["O", 0.4202, 0.2569, 0.6652], ["Ga", 0.7822, 0.73, 0.8618], ["O", 0.3997, 0.7231, 0.7291], ["O", 0.1544, 0.5682, 0.8375], ["N", 0.7332, 0.3224, 0.674], ["N", 0.2214, 0.79, 0.6286], ["O", 0.1727, 0.392, 0.7185], ["Si", 0.6763, 0.006, 0.9032], ["O", 0.7329, 0.0634, 0.6757], ["O", 0.6329, 0.4773, 0.9123], ["Si", 0.7607, 0.4924, 0.6857], ["N", 0.6604, 0.8717, 0.9626], ["Si", 0.0948, 0.6626, 0.6963], ["Si", 0.7588, 0.7219, 0.6554], ["Si", 0.6988, 0.4642, 0.785], ["Ga", 0.4025, 0.0682, 0.7413], ["Si", 0.3412, 0.3171, 0.8541], ["N", 0.1617, 0.5852, 0.6753], ["O", 0.8108, 0.995, 0.9145], ["O", 0.4728, 0.8742, 0.6698], ["Si", 0.2099, 0.0965, 0.8994], ["N", 0.1225, 0.6458, 0.7305], ["O", 0.6343, 0.2973, 0.8735], ["O", 0.6633, 0.2901, 0.9608], ["Si", 0.022, 0.6832, 0.9505], ["Ga", 0.8432, 0.3687, 0.6376], ["O", 0.9654, 0.2785, 0.8821], ["O", 0.6285, 0.9355, 0.6223], ["Ga", 0.1165, 0.893, 0.8521]]}, "structure_after_r2scan": {"lattice_angstrom": [[9.567, 5.524, 0.0], [-9.567, 5.524, 0.0], [0.0, 0.0, 47.691]], "sites_fractional": [["Ga", 0.9972, 0.503, 0.5869], ["Ga", 0.1759, 0.8261, 0.5925], ["Ga", 0.9946, 0.9921, 0.5831], ["Ga", 0.1618, 0.3292, 0.585], ["Ga", 0.3262, 0.6585, 0.5868], ["Ga", 0.3305, 0.1636, 0.5829], ["Ga", 0.4957, 0.5023, 0.5884], ["Ga", 0.6597, 0.8416, 0.5915], ["Ga", 0.5061, 0.0027, 0.5963], ["Ga", 0.6636, 0.3331, 0.5853], ["Ga", 0.8294, 0.6732, 0.5908], ["Ga", 0.8325, 0.1725, 0.5902], ["N", 0.1654, 0.6649, 0.5734], ["N", 0.3351, 0.9978, 0.5771], ["N", 0.1612, 0.1585, 0.5732], ["N", 0.3305, 0.4969, 0.5727], ["N", 0.4906, 0.8312, 0.5762], ["N", 0.4943, 0.3341, 0.5746], ["N", 0.6622, 0.6725, 0.5763], ["N", 0.8315, 0.0014, 0.5763], ["N", 0.6608, 0.1618, 0.5754], ["N", 0.8288, 0.5066, 0.5745], ["N", 0.0061, 0.8302, 0.5766], ["N", 0.998, 0.3341, 0.5738], ["Ga", 0.1668, 0.6665, 0.5335], ["Ga", 0.3342, 0.9968, 0.535], ["Ga", 0.1661, 0.1664, 0.5322], ["Ga", 0.3337, 0.5008, 0.533], ["Ga", 0.4985, 0.8336, 0.5351], ["Ga", 0.5002, 0.335, 0.5332], ["Ga", 0.6663, 0.6682, 0.535], ["Ga", 0.8311, 0.0003, 0.5342], ["Ga", 0.6647, 0.1639, 0.5347], ["Ga", 0.8335, 0.502, 0.5339], ["Ga", 0.0015, 0.8306, 0.5345], ["Ga", 0.999, 0.3335, 0.5336], ["N", 0.0, 0.5, 0.5204], ["N", 0.1667, 0.8333, 0.5204], ["N", 0.0, 0.0, 0.5204], ["N", 0.1667, 0.3333, 0.5204], ["N", 0.3333, 0.6667, 0.5204], ["N", 0.3333, 0.1667, 0.5204], ["N", 0.5, 0.5, 0.5204], ["N", 0.6667, 0.8333, 0.5204], ["N", 0.5, 0.0, 0.5204], ["N", 0.6667, 0.3333, 0.5204], ["N", 0.8333, 0.6667, 0.5204], ["N", 0.8333, 0.1667, 0.5204], ["Ga", 0.0, 0.5, 0.4794], ["Ga", 0.1667, 0.8333, 0.4794], ["Ga", 0.0, 0.0, 0.4794], ["Ga", 0.1667, 0.3333, 0.4794], ["Ga", 0.3333, 0.6667, 0.4794], ["Ga", 0.3333, 0.1667, 0.4794], ["Ga", 0.5, 0.5, 0.4794], ["Ga", 0.6667, 0.8333, 0.4794], ["Ga", 0.5, 0.0, 0.4794], ["Ga", 0.6667, 0.3333, 0.4794], ["Ga", 0.8333, 0.6667, 0.4794], ["Ga", 0.8333, 0.1667, 0.4794], ["N", 0.1667, 0.6667, 0.466], ["N", 0.3333, 1.0, 0.466], ["N", 0.1667, 0.1667, 0.466], ["N", 0.3333, 0.5, 0.466], ["N", 0.5, 0.8333, 0.466], ["N", 0.5, 0.3333, 0.466], ["N", 0.6667, 0.6667, 0.466], ["N", 0.8333, 1.0, 0.466], ["N", 0.6667, 0.1667, 0.466], ["N", 0.8333, 0.5, 0.466], ["N", 0.0, 0.8333, 0.466], ["N", 1.0, 0.3333, 0.466], ["Ga", 0.1667, 0.6667, 0.4249], ["Ga", 0.3333, 1.0, 0.4249], ["Ga", 0.1667, 0.1667, 0.4249], ["Ga", 0.3333, 0.5, 0.4249], ["Ga", 0.5, 0.8333, 0.4249], ["Ga", 0.5, 0.3333, 0.4249], ["Ga", 0.6667, 0.6667, 0.4249], ["Ga", 0.8333, 1.0, 0.4249], ["Ga", 0.6667, 0.1667, 0.4249], ["Ga", 0.8333, 0.5, 0.4249], ["Ga", 0.0, 0.8333, 0.4249], ["Ga", 1.0, 0.3333, 0.4249], ["N", 0.0, 0.5, 0.4115], ["N", 0.1667, 0.8333, 0.4115], ["N", 0.0, 0.0, 0.4115], ["N", 0.1667, 0.3333, 0.4115], ["N", 0.3333, 0.6667, 0.4115], ["N", 0.3333, 0.1667, 0.4115], ["N", 0.5, 0.5, 0.4115], ["N", 0.6667, 0.8333, 0.4115], ["N", 0.5, 0.0, 0.4115], ["N", 0.6667, 0.3333, 0.4115], ["N", 0.8333, 0.6667, 0.4115], ["N", 0.8333, 0.1667, 0.4115], ["Ga", 0.0, 0.5, 0.3705], ["Ga", 0.1667, 0.8333, 0.3705], ["Ga", 0.0, 0.0, 0.3705], ["Ga", 0.1667, 0.3333, 0.3705], ["Ga", 0.3333, 0.6667, 0.3705], ["Ga", 0.3333, 0.1667, 0.3705], ["Ga", 0.5, 0.5, 0.3705], ["Ga", 0.6667, 0.8333, 0.3705], ["Ga", 0.5, 0.0, 0.3705], ["Ga", 0.6667, 0.3333, 0.3705], ["Ga", 0.8333, 0.6667, 0.3705], ["Ga", 0.8333, 0.1667, 0.3705], ["N", 0.1667, 0.6667, 0.3571], ["N", 0.3333, 1.0, 0.3571], ["N", 0.1667, 0.1667, 0.3571], ["N", 0.3333, 0.5, 0.3571], ["N", 0.5, 0.8333, 0.3571], ["N", 0.5, 0.3333, 0.3571], ["N", 0.6667, 0.6667, 0.3571], ["N", 0.8333, 1.0, 0.3571], ["N", 0.6667, 0.1667, 0.3571], ["N", 0.8333, 0.5, 0.3571], ["N", 0.0, 0.8333, 0.3571], ["N", 1.0, 0.3333, 0.3571], ["H", 0.3333, 1.0, 0.3357], ["H", 0.1667, 0.1667, 0.3357], ["H", 0.3333, 0.5, 0.3357], ["H", 0.5, 0.8333, 0.3357], ["H", 0.6667, 0.6667, 0.3357], ["H", 0.6667, 0.1667, 0.3357], ["H", 0.8333, 0.5, 0.3357], ["H", 0.0, 0.8333, 0.3357], ["H", 1.0, 0.3333, 0.3357], ["Ga", 0.0052, 0.5, 0.999], ["Ga", 0.1674, 0.8342, 0.0003], ["Ga", 0.9971, 0.9983, 0.9981], ["Ga", 0.1752, 0.34, 0.9991], ["Ga", 0.3321, 0.6653, 0.9986], ["Ga", 0.3367, 0.1712, 0.0067], ["Ga", 0.5101, 0.5079, 0.9993], ["Ga", 0.6684, 0.8386, 0.001], ["Ga", 0.503, 0.997, 0.0003], ["Ga", 0.6714, 0.3312, 0.9981], ["Ga", 0.8391, 0.666, 0.9998], ["Ga", 0.8381, 0.1697, 0.9993], ["N", 0.1709, 0.6698, 0.0142], ["N", 0.3382, 0.0033, 0.0129], ["N", 0.1664, 0.1662, 0.0127], ["N", 0.3409, 0.5028, 0.0132], ["N", 0.4976, 0.8312, 0.0141], ["N", 0.5063, 0.3368, 0.0128], ["N", 0.675, 0.6729, 0.0134], ["N", 0.8374, 0.0046, 0.0139], ["N", 0.6674, 0.1632, 0.0132], ["N", 0.8342, 0.4962, 0.0133], ["N", 0.0026, 0.838, 0.0138], ["N", 0.0069, 0.3352, 0.0133], ["Ga", 0.1673, 0.6664, 0.0542], ["Ga", 0.3338, 0.9984, 0.0549], ["Ga", 0.1638, 0.1662, 0.0545], ["Ga", 0.3343, 0.5009, 0.0539], ["Ga", 0.4991, 0.8322, 0.0545], ["Ga", 0.5034, 0.3362, 0.0546], ["Ga", 0.6686, 0.6681, 0.0541], ["Ga", 0.8339, 0.001, 0.0542], ["Ga", 0.6672, 0.1662, 0.054], ["Ga", 0.8339, 0.4996, 0.0538], ["Ga", 0.9997, 0.8341, 0.0542], ["Ga", 0.0008, 0.3341, 0.0539], ["N", 0.0, 0.5, 0.0679], ["N", 0.1667, 0.8333, 0.0679], ["N", 0.0, 0.0, 0.0679], ["N", 0.1667, 0.3333, 0.0679], ["N", 0.3333, 0.6667, 0.0679], ["N", 0.3333, 0.1667, 0.0679], ["N", 0.5, 0.5, 0.0679], ["N", 0.6667, 0.8333, 0.0679], ["N", 0.5, 0.0, 0.0679], ["N", 0.6667, 0.3333, 0.0679], ["N", 0.8333, 0.6667, 0.0679], ["N", 0.8333, 0.1667, 0.0679], ["Ga", 0.0, 0.5, 0.1089], ["Ga", 0.1667, 0.8333, 0.1089], ["Ga", 0.0, 0.0, 0.1089], ["Ga", 0.1667, 0.3333, 0.1089], ["Ga", 0.3333, 0.6667, 0.1089], ["Ga", 0.3333, 0.1667, 0.1089], ["Ga", 0.5, 0.5, 0.1089], ["Ga", 0.6667, 0.8333, 0.1089], ["Ga", 0.5, 0.0, 0.1089], ["Ga", 0.6667, 0.3333, 0.1089], ["Ga", 0.8333, 0.6667, 0.1089], ["Ga", 0.8333, 0.1667, 0.1089], ["N", 0.1667, 0.6667, 0.1223], ["N", 0.3333, 1.0, 0.1223], ["N", 0.1667, 0.1667, 0.1223], ["N", 0.3333, 0.5, 0.1223], ["N", 0.5, 0.8333, 0.1223], ["N", 0.5, 0.3333, 0.1223], ["N", 0.6667, 0.6667, 0.1223], ["N", 0.8333, 1.0, 0.1223], ["N", 0.6667, 0.1667, 0.1223], ["N", 0.8333, 0.5, 0.1223], ["N", 0.0, 0.8333, 0.1223], ["N", 1.0, 0.3333, 0.1223], ["Ga", 0.1667, 0.6667, 0.1634], ["Ga", 0.3333, 1.0, 0.1634], ["Ga", 0.1667, 0.1667, 0.1634], ["Ga", 0.3333, 0.5, 0.1634], ["Ga", 0.5, 0.8333, 0.1634], ["Ga", 0.5, 0.3333, 0.1634], ["Ga", 0.6667, 0.6667, 0.1634], ["Ga", 0.8333, 1.0, 0.1634], ["Ga", 0.6667, 0.1667, 0.1634], ["Ga", 0.8333, 0.5, 0.1634], ["Ga", 0.0, 0.8333, 0.1634], ["Ga", 1.0, 0.3333, 0.1634], ["N", 0.0, 0.5, 0.1768], ["N", 0.1667, 0.8333, 0.1768], ["N", 0.0, 0.0, 0.1768], ["N", 0.1667, 0.3333, 0.1768], ["N", 0.3333, 0.6667, 0.1768], ["N", 0.3333, 0.1667, 0.1768], ["N", 0.5, 0.5, 0.1768], ["N", 0.6667, 0.8333, 0.1768], ["N", 0.5, 0.0, 0.1768], ["N", 0.6667, 0.3333, 0.1768], ["N", 0.8333, 0.6667, 0.1768], ["N", 0.8333, 0.1667, 0.1768], ["Ga", 0.0, 0.5, 0.2178], ["Ga", 0.1667, 0.8333, 0.2178], ["Ga", 0.0, 0.0, 0.2178], ["Ga", 0.1667, 0.3333, 0.2178], ["Ga", 0.3333, 0.6667, 0.2178], ["Ga", 0.3333, 0.1667, 0.2178], ["Ga", 0.5, 0.5, 0.2178], ["Ga", 0.6667, 0.8333, 0.2178], ["Ga", 0.5, 0.0, 0.2178], ["Ga", 0.6667, 0.3333, 0.2178], ["Ga", 0.8333, 0.6667, 0.2178], ["Ga", 0.8333, 0.1667, 0.2178], ["N", 0.1667, 0.6667, 0.2313], ["N", 0.3333, 1.0, 0.2313], ["N", 0.1667, 0.1667, 0.2313], ["N", 0.3333, 0.5, 0.2313], ["N", 0.5, 0.8333, 0.2313], ["N", 0.5, 0.3333, 0.2313], ["N", 0.6667, 0.6667, 0.2313], ["N", 0.8333, 1.0, 0.2313], ["N", 0.6667, 0.1667, 0.2313], ["N", 0.8333, 0.5, 0.2313], ["N", 0.0, 0.8333, 0.2313], ["N", 1.0, 0.3333, 0.2313], ["H", 0.3333, 1.0, 0.2526], ["H", 0.1667, 0.1667, 0.2526], ["H", 0.3333, 0.5, 0.2526], ["H", 0.5, 0.8333, 0.2526], ["H", 0.6667, 0.6667, 0.2526], ["H", 0.6667, 0.1667, 0.2526], ["H", 0.8333, 0.5, 0.2526], ["H", 0.0, 0.8333, 0.2526], ["H", 1.0, 0.3333, 0.2526], ["N", 0.3617, 0.6619, 0.959], ["O", 0.7651, 0.5548, 0.8633], ["Ga", 0.4288, 0.2822, 0.7925], ["Ga", 0.5594, 0.2403, 0.6511], ["O", 0.2935, 0.1746, 0.8714], ["Si", 0.7467, 0.2777, 0.7492], ["Si", 0.2846, 0.7295, 0.7478], ["O", 0.5076, 0.6461, 0.7714], ["O", 0.8304, 0.2592, 0.8343], ["Si", 0.626, 0.9205, 0.6577], ["Si", 0.1442, 0.425, 0.6867], ["Si", 0.7439, 0.0234, 0.7736], ["O", 0.3228, 0.2644, 0.8216], ["Ga", 0.3396, 0.9081, 0.6574], ["N", 0.0646, 0.7303, 0.7869], ["Si", 0.2406, 0.3161, 0.7379], ["Ga", 0.1986, 0.9478, 0.7918], ["O", 0.2741, 0.5768, 0.6253], ["O", 0.8531, 0.2066, 0.9615], ["O", 0.3318, 0.8932, 0.7524], ["O", 0.7254, 0.1619, 0.7722], ["O", 0.2679, 0.4207, 0.6689], ["O", 0.1095, 0.9362, 0.8896], ["N", 0.9985, 0.5256, 0.6257], ["N", 0.383, 0.3137, 0.7212], ["O", 0.8653, 0.3719, 0.9209], ["Si", 0.8011, 0.9025, 0.9417], ["Si", 0.5553, 0.396, 0.7338], ["O", 0.5906, 0.2502, 0.7367], ["N", 0.2674, 0.6515, 0.7798], ["Si", 0.4975, 0.6989, 0.8918], ["Si", 0.2971, 0.5111, 0.9384], ["O", 0.8169, 0.2494, 0.722], ["O", 0.8739, 0.0452, 0.7541], ["O", 0.4602, 0.0665, 0.6332], ["O", 0.6576, 0.7902, 0.6593], ["N", 0.1298, 0.1943, 0.9096], ["Ga", 0.9273, 0.9967, 0.8185], ["Si", 0.3496, 0.5571, 0.7844], ["O", 0.0337, 0.6457, 0.9171], ["N", 0.2316, 0.3841, 0.8628], ["O", 0.7125, 0.5578, 0.6601], ["O", 0.7166, 0.0555, 0.8707], ["O", 0.8395, 0.2111, 0.6265], ["O", 0.7618, 0.6161, 0.7979], ["N", 0.9735, 0.0206, 0.9577], ["Si", 0.6017, 0.5788, 0.932], ["O", 0.6431, 0.7395, 0.8759], ["O", 0.6033, 0.9096, 0.7579], ["N", 0.0258, 0.9663, 0.7881], ["N", 0.1579, 0.8429, 0.961], ["O", 0.1688, 0.0976, 0.6871], ["Si", 0.7585, 0.2495, 0.942], ["O", 0.7632, 0.9762, 0.804], ["N", 0.9565, 0.8605, 0.7333], ["O", 0.741, 0.7402, 0.9299], ["O", 0.4602, 0.9453, 0.96], ["Ga", 0.7003, 0.3008, 0.8409], ["Si", 0.2782, 0.5414, 0.8463], ["O", 0.5569, 0.5143, 0.9627], ["N", 0.9308, 0.8415, 0.8389], ["O", 0.4678, 0.5072, 0.6262], ["O", 0.1327, 0.1504, 0.7438], ["O", 0.6651, 0.7528, 0.7262], ["O", 0.83, 0.7645, 0.6241], ["N", 0.5525, 0.4206, 0.7682], ["Si", 0.0233, 0.4953, 0.9273], ["O", 0.9323, 0.5802, 0.6911], ["N", 0.5262, 0.847, 0.911], ["O", 0.3135, 0.1009, 0.9243], ["O", 0.6746, 0.3527, 0.6228], ["Si", 0.3349, 0.1905, 0.6933], ["Si", 0.5475, 0.7547, 0.7458], ["Si", 0.8679, 0.1751, 0.8575], ["Si", 0.8133, 0.227, 0.6882], ["O", 0.3835, 0.6653, 0.8674], ["N", 0.2019, 0.3399, 0.9593], ["Si", 0.1578, 0.6202, 0.64], ["Si", 0.1224, 0.3314, 0.8914], ["Si", 0.3097, 0.4482, 0.6364], ["N", 0.6989, 0.5306, 0.716], ["O", 0.3459, 0.1106, 0.7742], ["N", 0.8684, 0.796, 0.684], ["N", 0.0376, 0.5429, 0.9616], ["Ga", 0.9311, 0.7648, 0.8025], ["O", 0.3847, 0.079, 0.7032], ["O", 0.6588, 0.1199, 0.9212], ["O", 0.8816, 0.673, 0.9628], ["N", 0.4496, 0.568, 0.9172], ["N", 0.8207, 0.439, 0.7648], ["N", 0.1555, 0.4652, 0.9153], ["O", 0.9793, 0.3097, 0.6793], ["Si", 0.501, 0.8222, 0.9475], ["O", 0.628, 0.3381, 0.81], ["O", 0.4947, 0.4304, 0.8629], ["Ga", 0.0535, 0.9146, 0.6964], ["Si", 0.9958, 0.0035, 0.7545], ["O", 0.1986, 0.3067, 0.6209], ["Ga", 0.9955, 0.5969, 0.759], ["O", 0.2807, 0.4032, 0.7675], ["Ga", 0.3141, 0.9603, 0.9425], ["O", 0.3599, 0.5359, 0.8178], ["O", 0.1661, 0.8286, 0.6858], ["Si", 0.7982, 0.7392, 0.7167], ["N", 0.2417, 0.8964, 0.8271], ["Ga", 0.1935, 0.71, 0.8116], ["Si", 0.0864, 0.1832, 0.944], ["O", 0.9687, 0.123, 0.8451], ["Si", 0.6264, 0.4361, 0.8797], ["O", 0.426, 0.2685, 0.6658], ["Ga", 0.7802, 0.724, 0.8608], ["O", 0.4032, 0.7155, 0.7293], ["O", 0.1569, 0.5739, 0.8377], ["N", 0.736, 0.3256, 0.6745], ["N", 0.2259, 0.7901, 0.6288], ["O", 0.1718, 0.3876, 0.7181], ["Si", 0.6765, 0.0063, 0.9031], ["O", 0.7327, 0.0665, 0.6762], ["O", 0.6339, 0.478, 0.9122], ["Si", 0.766, 0.4973, 0.6859], ["N", 0.6619, 0.8744, 0.9627], ["Si", 0.0996, 0.6643, 0.6966], ["Si", 0.7647, 0.7271, 0.6557], ["Si", 0.7036, 0.4638, 0.7854], ["Ga", 0.4105, 0.0707, 0.7408], ["Si", 0.3365, 0.3159, 0.8537], ["N", 0.1653, 0.5861, 0.6755], ["O", 0.8108, 0.9954, 0.9145], ["O", 0.4732, 0.8734, 0.6701], ["Si", 0.2087, 0.0971, 0.8995], ["N", 0.1262, 0.6449, 0.7306], ["O", 0.6226, 0.2896, 0.8739], ["O", 0.6619, 0.2888, 0.961], ["Si", 0.0237, 0.686, 0.9503], ["Ga", 0.8438, 0.3682, 0.6381], ["O", 0.963, 0.2794, 0.8823], ["O", 0.6276, 0.9376, 0.6226], ["Ga", 0.1191, 0.8969, 0.8532]]}, "definitions": "The barrier for holes is the channel's valence edge less the insulator's, and that for electrons is the insulator's conduction edge less the channel's. By our own rule, the glass's valence edge passes over one filled level for every 20 anions, which in oxides usually puts it 0.2 to 0.7 eV under the highest, and with nitrogen can put it further. Its conduction edge passes over up to as many empty levels that are spread over fewer than ten atoms.", "run_times": ["r²SCAN and HSE06 on the channel's crystal (4 atoms): 11 s on 16 vCPUs (Intel Xeon).", "melt, quench and vibrations of the glass with PET-MAD, 6 runs (123 atoms): 2,145 to 3,449 s each on 4 vCPUs (AMD EPYC).", "r²SCAN relaxation of the glass in the DFT code, 6 runs (123 atoms): 153 to 529 s each on 16 vCPUs (AMD EPYC, Intel Xeon).", "levels of the glass in the DFT code, once with HSE06 and twice with dielectric-dependent PBE0, 6 runs (123 atoms): 252 to 461 s each on 16 vCPUs (AMD EPYC, Intel Xeon).", "melt and quench of the insulator on the channel with PET-MAD, 10 runs (306 atoms): 658 to 2,105 s each on 16 vCPUs (AMD EPYC, Intel Xeon).", "r²SCAN relaxation of the stack in the DFT code, 10 runs (396 atoms): 363 to 963 s each on 16 vCPUs (AMD EPYC, Intel Xeon)."]}